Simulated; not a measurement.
{"formula": "Zr8Pt3Ag", "space_group": "P4/mmm", "property": "optical response and colour of a metal", "method": {"name": "r²SCAN", "program": "dft", "known_error": "In our tests on 21 metals, its reflectance near 633 nm missed the measured one by 4 percentage points in the median, but by 19 to 28 in copper, TiN and AuAl₂, and in an earlier test by 38 in VN."}, "notes": ["The spectrum is that of independent particles, without local fields or spin–orbit coupling. The free electrons' damping isn't calculated, but taken as 0.1 eV. The transitions between bands are smeared by 0.1 eV, and their lifetimes, which would smooth peaks and dips, are left out.", "A reflectance is a flat surface's at normal incidence, and the colour is that of its mirror reflection in daylight. They and ε are means over polarisations. The film is free-standing and has that mean ε, and the sunlight is AM1.5G. The sphere is far smaller than the wavelength, and a value for a range is a mean over photon energy.", "The lowest plasmon is taken as the first energy at which ε₁ rises through zero with an ε₂ under 2, or under 5 if that zero is sharp. The strongest peak of energy loss can lie far higher. Over 8 eV ε₁ often grazes zero, so the plasmon can be many eV wide, and another zero could have counted. Its energy hasn't been tested against measurement."], "structure": {"cell": {"a": 3.352, "c": 21.708}, "sites": [["Zr", "2g", 0, 0, 0.1681], ["Zr", "2g", 0, 0, 0.3204], ["Zr", "2h", 0.5, 0.5, 0.0762], ["Zr", "2h", 0.5, 0.5, 0.4138], ["Pt", "1a", 0, 0, 0], ["Pt", "2h", 0.5, 0.5, 0.2446], ["Ag", "1b", 0, 0, 0.5]], "relaxed_in": "r²SCAN", "starting_structure": "a guess, made by putting other elements into another crystal's structure, and relaxing or resizing it with learned potentials"}, "values": {"unscreened_plasma_energy_of_free_electrons_eV": 4.1, "least_unscreened_plasma_energy_over_polarisations_eV": 2.95, "polarisation_of_plasmon_and_onset": "across c", "lowest_plasmon_eV": 13.17, "interband_onset_eV": null, "reflectance_percent": {"450 nm": 58, "550 nm": 59, "633 nm": 62, "650 nm": 62}, "permittivity_at_633_nm": {"ε1": -3.8, "ε2": 29}, "interband_ε2": {"0.5 eV": 53, "0.75 eV": 47, "1 eV": 38, "1.25 eV": 32, "1.5 eV": 32, "2 eV": 28, "3 eV": 14, "5 eV": 13}, "plasmonic_quality_−ε1/ε2_at_633_nm": 0.13, "colour_CIELAB": {"L*": 82, "a*": 2, "b*": 1, "C*": 2}, "sunlight_absorbed_by_an_opaque_piece_percent": 38, "daylight_through_a_10_nm_film_percent": 18, "width_of_hyperbolic_range_eV": 0.0, "absorption_of_a_small_sphere_in_water_um2_per_um3": {"400 to 700 nm": 13, "700 to 1350 nm": 4.1}, "mean_interband_ε2_from_800_to_2500_nm": 39}, "ground_state": {"method": "r²SCAN", "program": "dft", "energy_above_hull_meV_per_atom": 38, "magnetic_order": "none"}, "notes_on_the_results": {"notes": ["The free electrons' plasma energy is 4.10 eV (4.6 across c and 2.9 along c). The plasmon is given for light polarised across c, where the crystal conducts best. That polarisation's ε₁ first rises through zero at 0.77 eV, but with an ε₂ of 39 that is too damped to count as a plasmon. The lowest zero that is sharp, or has little loss, is the plasmon at 13.17 eV.", "Up to 8 eV, the mean ε₂ of the transitions between bands has a local peak of 14 at 4.9 eV. For light polarised across c, the ε₂ of the transitions between bands is already over 1 at 0.3 eV, the lowest energy that is looked at, so no onset is given. A clear window, in which it stays under 1 just above the plasmon, is looked for only where the plasmon lies under 5 eV.", "Between 0.5 and 5 eV, a small sphere of it in water absorbs with its most prominent peak at 3.70 eV, where its cross-section for each volume is 50 μm² per μm³ and ε is −2.5 + 6.7i for the polarisation that absorbs most. The sphere's plasmon needs ε₁ near −3.5 and a small ε₂.", "From 0.77 eV to 1.86 eV, ε₁ is negative for one polarisation and positive for another, and that is the widest of several such stretches. But to count as hyperbolic it has to be larger in size than ε₂ in both, and no such range is 0.05 eV wide. Within that stretch it comes nearest at 1.32 eV, where ε is 9.0 + 35i across c and −8.7 + 27i along c."]}, "run_times": {"this_property": ["r²SCAN single point with independent-particle optics (12 atoms, 242 k-points, 213 bands, k·p interpolation between the k-points): 3.0 min on 4 vCPUs (AMD EPYC)."]}}